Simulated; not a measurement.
{"series": "A molecule breaks one of a surface atom's bonds (the etchant: HF; the proton's relay: none; the surface: Si(100)-(2×1), with one F on each dimer atom; the site: 1; the bond: to *SiF (a dimer bond); the atom's end groups: F; the atom's bonds to the solid: 3)", "what_changes": "the O atoms in its back bonds", "about": "These values are gathered from the members' own records, and the series may have further members that aren't given here. A pair of members is compared in the methods that have both. The methods disagree on it if two put it in opposite orders, each by more than any stated margin, and it's otherwise too close to tell if one is within that margin. Signs are counted likewise. A percentage is null where the mean size is within the margin. Agreement between methods doesn't show that they're right.", "quantities": [{"quantity": "the barrier from the lowest earlier minimum on the surface to the saddle, in eV", "methods_and_checks": ["Plane-wave PAW DFT on slabs in VASP 6.6.1, with no zero-point terms. A learned potential proposed the structures, r²SCAN+rVV10 converged them, and any other method is a single point on those. Where 17 saddles from the same search were set against experiments, mostly for small molecules on silicon and metals, r²SCAN+rVV10's energy from the gas was off by 0.38 eV on average (70% of their mean size), and too low in 16. Against seven measured activation energies of eliminations from silanes, halodisilanes and germanes in the gas, r²SCAN+rVV10 with zero-point terms was off by 0.18 eV on average (8%), and missed our mark on the changes between like reactions (0.28 eV off, or about 100% of their mean size). On those molecules ωB97M-V (7%) and CCSD(T) (5%) met our marks. The highest step of one atom's removal didn't predict the measured activation energies of eight whole etches of Si and SiO₂, and missed our mark. Three of those, all by halogens or their atoms, had a stage for which no path to a stable product was found, and the other five were off by 0.8 eV on average (about 80%). These checks, and any counts of repeated searches, are from calculations in our DFT code, another code. The quickest 26 of 28 steps that were searched afresh in both codes had the same sort of outcome, though in one a search found only a part of the path. Their r²SCAN+rVV10 barriers and other energies differed by a mean 0.018 eV (under 2%), and by at most 0.05 eV but for two reaction energies (0.13 and 0.28 eV), whose searches probably found different products. The other 2 weren't compared. RPBE has no dispersion term, so can put a state that dispersion binds, as it does a large adsorbed molecule, far too high. The methods' agreement is therefore also counted without it. A value “on a cluster” is a hybrid's on the slab, corrected to the named method on a cluster that is cut from it, and so isn't independent of that hybrid's."], "members": [{"member": "1", "r²SCAN+rVV10": 1.63, "CCSD(T) on a cluster": 1.87, "HSE06-D3(BJ)": 1.68, "rev-vdW-DF2": 1.52, "RPBE": 1.49, "ωB97M-V on a cluster": 1.73}, {"member": "2", "r²SCAN+rVV10": 1.59, "CCSD(T) on a cluster": 1.96, "HSE06-D3(BJ)": 1.76, "rev-vdW-DF2": 1.5, "RPBE": 1.61, "ωB97M-V on a cluster": 1.82}], "agreement": {"margin": 0.03, "all methods but CCSD(T) on a cluster and RPBE and ωB97M-V on a cluster": {"on_each_member's_sign": {"agree": 2, "disagree": 0}, "on_each_pair's_order": {"agree": 0, "disagree": 1}}, "all methods": {"on_each_member's_sign": {"agree": 2, "disagree": 0}, "on_each_pair's_order": {"agree": 0, "disagree": 1}}, "HSE06-D3(BJ) against r²SCAN+rVV10": {"on_each_member's_sign": {"agree": 2, "disagree": 0}, "on_each_pair's_order": {"agree": 0, "disagree": 1}, "mean_difference": 0.11, "mean_absolute_difference_as_percent_of_the_mean_size": 6.8, "mean_absolute_difference_in_changes_between_members_as_percent_of_their_mean_size": 300.0}, "rev-vdW-DF2 against r²SCAN+rVV10": {"on_each_member's_sign": {"agree": 2, "disagree": 0}, "on_each_pair's_order": {"agree": 0, "disagree": 0, "too_close_to_tell": 1}, "mean_difference": -0.1, "mean_absolute_difference_as_percent_of_the_mean_size": 6.2, "mean_absolute_difference_in_changes_between_members_as_percent_of_their_mean_size": 50.0}, "CCSD(T) on a cluster against r²SCAN+rVV10": {"on_each_member's_sign": {"agree": 2, "disagree": 0}, "on_each_pair's_order": {"agree": 0, "disagree": 1}, "mean_difference": 0.305, "mean_absolute_difference_as_percent_of_the_mean_size": 18.9, "mean_absolute_difference_in_changes_between_members_as_percent_of_their_mean_size": 325.0}, "RPBE against r²SCAN+rVV10": {"on_each_member's_sign": {"agree": 2, "disagree": 0}, "on_each_pair's_order": {"agree": 0, "disagree": 1}, "mean_difference": -0.06, "mean_absolute_difference_as_percent_of_the_mean_size": 5.0, "mean_absolute_difference_in_changes_between_members_as_percent_of_their_mean_size": 400.0}, "ωB97M-V on a cluster against r²SCAN+rVV10": {"on_each_member's_sign": {"agree": 2, "disagree": 0}, "on_each_pair's_order": {"agree": 0, "disagree": 1}, "mean_difference": 0.165, "mean_absolute_difference_as_percent_of_the_mean_size": 10.2, "mean_absolute_difference_in_changes_between_members_as_percent_of_their_mean_size": 325.0}}}, {"quantity": "the largest rise on the whole way from the reactants to the products, any desorption included, in eV", "methods_and_checks": ["Plane-wave PAW DFT on slabs in VASP 6.6.1, with no zero-point terms. A learned potential proposed the structures, r²SCAN+rVV10 converged them, and any other method is a single point on those. Where 17 saddles from the same search were set against experiments, mostly for small molecules on silicon and metals, r²SCAN+rVV10's energy from the gas was off by 0.38 eV on average (70% of their mean size), and too low in 16. Against seven measured activation energies of eliminations from silanes, halodisilanes and germanes in the gas, r²SCAN+rVV10 with zero-point terms was off by 0.18 eV on average (8%), and missed our mark on the changes between like reactions (0.28 eV off, or about 100% of their mean size). On those molecules ωB97M-V (7%) and CCSD(T) (5%) met our marks. The highest step of one atom's removal didn't predict the measured activation energies of eight whole etches of Si and SiO₂, and missed our mark. Three of those, all by halogens or their atoms, had a stage for which no path to a stable product was found, and the other five were off by 0.8 eV on average (about 80%). These checks, and any counts of repeated searches, are from calculations in our DFT code, another code. The quickest 26 of 28 steps that were searched afresh in both codes had the same sort of outcome, though in one a search found only a part of the path. Their r²SCAN+rVV10 barriers and other energies differed by a mean 0.018 eV (under 2%), and by at most 0.05 eV but for two reaction energies (0.13 and 0.28 eV), whose searches probably found different products. The other 2 weren't compared. RPBE has no dispersion term, so can put a state that dispersion binds, as it does a large adsorbed molecule, far too high. The methods' agreement is therefore also counted without it. A value “on a cluster” is a hybrid's on the slab, corrected to the named method on a cluster that is cut from it, and so isn't independent of that hybrid's."], "members": [{"member": "1", "r²SCAN+rVV10": 1.63, "CCSD(T) on a cluster": 1.87, "HSE06-D3(BJ)": 1.68, "rev-vdW-DF2": 1.52, "RPBE": 1.49, "ωB97M-V on a cluster": 1.73}, {"member": "2", "r²SCAN+rVV10": 1.59, "CCSD(T) on a cluster": 1.96, "HSE06-D3(BJ)": 1.76, "rev-vdW-DF2": 1.5, "RPBE": 1.67, "ωB97M-V on a cluster": 1.82}], "agreement": {"margin": 0.03, "all methods but CCSD(T) on a cluster and RPBE and ωB97M-V on a cluster": {"on_each_member's_sign": {"agree": 2, "disagree": 0}, "on_each_pair's_order": {"agree": 0, "disagree": 1}}, "all methods": {"on_each_member's_sign": {"agree": 2, "disagree": 0}, "on_each_pair's_order": {"agree": 0, "disagree": 1}}, "HSE06-D3(BJ) against r²SCAN+rVV10": {"on_each_member's_sign": {"agree": 2, "disagree": 0}, "on_each_pair's_order": {"agree": 0, "disagree": 1}, "mean_difference": 0.11, "mean_absolute_difference_as_percent_of_the_mean_size": 6.8, "mean_absolute_difference_in_changes_between_members_as_percent_of_their_mean_size": 300.0}, "rev-vdW-DF2 against r²SCAN+rVV10": {"on_each_member's_sign": {"agree": 2, "disagree": 0}, "on_each_pair's_order": {"agree": 0, "disagree": 0, "too_close_to_tell": 1}, "mean_difference": -0.1, "mean_absolute_difference_as_percent_of_the_mean_size": 6.2, "mean_absolute_difference_in_changes_between_members_as_percent_of_their_mean_size": 50.0}, "CCSD(T) on a cluster against r²SCAN+rVV10": {"on_each_member's_sign": {"agree": 2, "disagree": 0}, "on_each_pair's_order": {"agree": 0, "disagree": 1}, "mean_difference": 0.305, "mean_absolute_difference_as_percent_of_the_mean_size": 18.9, "mean_absolute_difference_in_changes_between_members_as_percent_of_their_mean_size": 325.0}, "RPBE against r²SCAN+rVV10": {"on_each_member's_sign": {"agree": 2, "disagree": 0}, "on_each_pair's_order": {"agree": 0, "disagree": 1}, "mean_difference": -0.03, "mean_absolute_difference_as_percent_of_the_mean_size": 6.8, "mean_absolute_difference_in_changes_between_members_as_percent_of_their_mean_size": 550.0}, "ωB97M-V on a cluster against r²SCAN+rVV10": {"on_each_member's_sign": {"agree": 2, "disagree": 0}, "on_each_pair's_order": {"agree": 0, "disagree": 1}, "mean_difference": 0.165, "mean_absolute_difference_as_percent_of_the_mean_size": 10.2, "mean_absolute_difference_in_changes_between_members_as_percent_of_their_mean_size": 325.0}}}, {"quantity": "the saddle's energy from the gas, in eV", "methods_and_checks": ["Plane-wave PAW DFT on slabs in VASP 6.6.1, with no zero-point terms. A learned potential proposed the structures, r²SCAN+rVV10 converged them, and any other method is a single point on those. Where 17 saddles from the same search were set against experiments, mostly for small molecules on silicon and metals, r²SCAN+rVV10's energy from the gas was off by 0.38 eV on average (70% of their mean size), and too low in 16. Against seven measured activation energies of eliminations from silanes, halodisilanes and germanes in the gas, r²SCAN+rVV10 with zero-point terms was off by 0.18 eV on average (8%), and missed our mark on the changes between like reactions (0.28 eV off, or about 100% of their mean size). On those molecules ωB97M-V (7%) and CCSD(T) (5%) met our marks. The highest step of one atom's removal didn't predict the measured activation energies of eight whole etches of Si and SiO₂, and missed our mark. Three of those, all by halogens or their atoms, had a stage for which no path to a stable product was found, and the other five were off by 0.8 eV on average (about 80%). These checks, and any counts of repeated searches, are from calculations in our DFT code, another code. The quickest 26 of 28 steps that were searched afresh in both codes had the same sort of outcome, though in one a search found only a part of the path. Their r²SCAN+rVV10 barriers and other energies differed by a mean 0.018 eV (under 2%), and by at most 0.05 eV but for two reaction energies (0.13 and 0.28 eV), whose searches probably found different products. The other 2 weren't compared. RPBE has no dispersion term, so can put a state that dispersion binds, as it does a large adsorbed molecule, far too high. The methods' agreement is therefore also counted without it. A value “on a cluster” is a hybrid's on the slab, corrected to the named method on a cluster that is cut from it, and so isn't independent of that hybrid's."], "members": [{"member": "1", "r²SCAN+rVV10": 1.16, "CCSD(T) on a cluster": 1.52, "HSE06-D3(BJ)": 1.33, "rev-vdW-DF2": 1.13, "RPBE": 1.46, "ωB97M-V on a cluster": 1.35}, {"member": "2", "r²SCAN+rVV10": 1.24, "CCSD(T) on a cluster": 1.73, "HSE06-D3(BJ)": 1.53, "rev-vdW-DF2": 1.24, "RPBE": 1.67, "ωB97M-V on a cluster": 1.56}], "agreement": {"margin": 0.03, "all methods but CCSD(T) on a cluster and RPBE and ωB97M-V on a cluster": {"on_each_member's_sign": {"agree": 2, "disagree": 0}, "on_each_pair's_order": {"agree": 1, "disagree": 0}}, "all methods": {"on_each_member's_sign": {"agree": 2, "disagree": 0}, "on_each_pair's_order": {"agree": 1, "disagree": 0}}, "HSE06-D3(BJ) against r²SCAN+rVV10": {"on_each_member's_sign": {"agree": 2, "disagree": 0}, "on_each_pair's_order": {"agree": 1, "disagree": 0}, "mean_difference": 0.23, "mean_absolute_difference_as_percent_of_the_mean_size": 19.2, "mean_absolute_difference_in_changes_between_members_as_percent_of_their_mean_size": 150.0}, "rev-vdW-DF2 against r²SCAN+rVV10": {"on_each_member's_sign": {"agree": 2, "disagree": 0}, "on_each_pair's_order": {"agree": 1, "disagree": 0}, "mean_difference": -0.015, "mean_absolute_difference_as_percent_of_the_mean_size": 1.3, "mean_absolute_difference_in_changes_between_members_as_percent_of_their_mean_size": 37.5}, "CCSD(T) on a cluster against r²SCAN+rVV10": {"on_each_member's_sign": {"agree": 2, "disagree": 0}, "on_each_pair's_order": {"agree": 1, "disagree": 0}, "mean_difference": 0.425, "mean_absolute_difference_as_percent_of_the_mean_size": 35.4, "mean_absolute_difference_in_changes_between_members_as_percent_of_their_mean_size": 162.5}, "RPBE against r²SCAN+rVV10": {"on_each_member's_sign": {"agree": 2, "disagree": 0}, "on_each_pair's_order": {"agree": 1, "disagree": 0}, "mean_difference": 0.365, "mean_absolute_difference_as_percent_of_the_mean_size": 30.4, "mean_absolute_difference_in_changes_between_members_as_percent_of_their_mean_size": 162.5}, "ωB97M-V on a cluster against r²SCAN+rVV10": {"on_each_member's_sign": {"agree": 2, "disagree": 0}, "on_each_pair's_order": {"agree": 1, "disagree": 0}, "mean_difference": 0.255, "mean_absolute_difference_as_percent_of_the_mean_size": 21.3, "mean_absolute_difference_in_changes_between_members_as_percent_of_their_mean_size": 162.5}}}, {"quantity": "the adsorption energy, in eV", "methods_and_checks": ["Plane-wave PAW DFT on slabs in VASP 6.6.1, with no zero-point terms. A learned potential proposed the structures, r²SCAN+rVV10 converged them, and any other method is a single point on those. Where 17 saddles from the same search were set against experiments, mostly for small molecules on silicon and metals, r²SCAN+rVV10's energy from the gas was off by 0.38 eV on average (70% of their mean size), and too low in 16. Against seven measured activation energies of eliminations from silanes, halodisilanes and germanes in the gas, r²SCAN+rVV10 with zero-point terms was off by 0.18 eV on average (8%), and missed our mark on the changes between like reactions (0.28 eV off, or about 100% of their mean size). On those molecules ωB97M-V (7%) and CCSD(T) (5%) met our marks. The highest step of one atom's removal didn't predict the measured activation energies of eight whole etches of Si and SiO₂, and missed our mark. Three of those, all by halogens or their atoms, had a stage for which no path to a stable product was found, and the other five were off by 0.8 eV on average (about 80%). These checks, and any counts of repeated searches, are from calculations in our DFT code, another code. The quickest 26 of 28 steps that were searched afresh in both codes had the same sort of outcome, though in one a search found only a part of the path. Their r²SCAN+rVV10 barriers and other energies differed by a mean 0.018 eV (under 2%), and by at most 0.05 eV but for two reaction energies (0.13 and 0.28 eV), whose searches probably found different products. The other 2 weren't compared. RPBE has no dispersion term, so can put a state that dispersion binds, as it does a large adsorbed molecule, far too high. The methods' agreement is therefore also counted without it. A value “on a cluster” is a hybrid's on the slab, corrected to the named method on a cluster that is cut from it, and so isn't independent of that hybrid's."], "members": [{"member": "1", "r²SCAN+rVV10": -0.47, "CCSD(T) on a cluster": -0.35, "HSE06-D3(BJ)": -0.36, "rev-vdW-DF2": -0.39, "RPBE": -0.02, "ωB97M-V on a cluster": -0.38}, {"member": "2", "r²SCAN+rVV10": -0.35, "CCSD(T) on a cluster": -0.23, "HSE06-D3(BJ)": -0.22, "rev-vdW-DF2": -0.26, "RPBE": 0.06, "ωB97M-V on a cluster": -0.26}], "agreement": {"margin": 0.03, "all methods but CCSD(T) on a cluster and RPBE and ωB97M-V on a cluster": {"on_each_member's_sign": {"agree": 2, "disagree": 0}, "on_each_pair's_order": {"agree": 1, "disagree": 0}}, "all methods": {"on_each_member's_sign": {"agree": 0, "disagree": 1, "too_close_to_tell": 1}, "on_each_pair's_order": {"agree": 1, "disagree": 0}}, "HSE06-D3(BJ) against r²SCAN+rVV10": {"on_each_member's_sign": {"agree": 2, "disagree": 0}, "on_each_pair's_order": {"agree": 1, "disagree": 0}, "mean_difference": 0.12, "mean_absolute_difference_as_percent_of_the_mean_size": 29.3, "mean_absolute_difference_in_changes_between_members_as_percent_of_their_mean_size": 16.7}, "rev-vdW-DF2 against r²SCAN+rVV10": {"on_each_member's_sign": {"agree": 2, "disagree": 0}, "on_each_pair's_order": {"agree": 1, "disagree": 0}, "mean_difference": 0.085, "mean_absolute_difference_as_percent_of_the_mean_size": 20.7, "mean_absolute_difference_in_changes_between_members_as_percent_of_their_mean_size": 8.3}, "CCSD(T) on a cluster against r²SCAN+rVV10": {"on_each_member's_sign": {"agree": 2, "disagree": 0}, "on_each_pair's_order": {"agree": 1, "disagree": 0}, "mean_difference": 0.12, "mean_absolute_difference_as_percent_of_the_mean_size": 29.3, "mean_absolute_difference_in_changes_between_members_as_percent_of_their_mean_size": 0.0}, "RPBE against r²SCAN+rVV10": {"on_each_member's_sign": {"agree": 0, "disagree": 1, "too_close_to_tell": 1}, "on_each_pair's_order": {"agree": 1, "disagree": 0}, "mean_difference": 0.43, "mean_absolute_difference_as_percent_of_the_mean_size": 104.9, "mean_absolute_difference_in_changes_between_members_as_percent_of_their_mean_size": 33.3}, "ωB97M-V on a cluster against r²SCAN+rVV10": {"on_each_member's_sign": {"agree": 2, "disagree": 0}, "on_each_pair's_order": {"agree": 1, "disagree": 0}, "mean_difference": 0.09, "mean_absolute_difference_as_percent_of_the_mean_size": 22.0, "mean_absolute_difference_in_changes_between_members_as_percent_of_their_mean_size": 0.0}}}, {"quantity": "the reaction energy, in eV", "methods_and_checks": ["Plane-wave PAW DFT on slabs in VASP 6.6.1, with no zero-point terms. A learned potential proposed the structures, r²SCAN+rVV10 converged them, and any other method is a single point on those. Where 17 saddles from the same search were set against experiments, mostly for small molecules on silicon and metals, r²SCAN+rVV10's energy from the gas was off by 0.38 eV on average (70% of their mean size), and too low in 16. Against seven measured activation energies of eliminations from silanes, halodisilanes and germanes in the gas, r²SCAN+rVV10 with zero-point terms was off by 0.18 eV on average (8%), and missed our mark on the changes between like reactions (0.28 eV off, or about 100% of their mean size). On those molecules ωB97M-V (7%) and CCSD(T) (5%) met our marks. The highest step of one atom's removal didn't predict the measured activation energies of eight whole etches of Si and SiO₂, and missed our mark. Three of those, all by halogens or their atoms, had a stage for which no path to a stable product was found, and the other five were off by 0.8 eV on average (about 80%). These checks, and any counts of repeated searches, are from calculations in our DFT code, another code. The quickest 26 of 28 steps that were searched afresh in both codes had the same sort of outcome, though in one a search found only a part of the path. Their r²SCAN+rVV10 barriers and other energies differed by a mean 0.018 eV (under 2%), and by at most 0.05 eV but for two reaction energies (0.13 and 0.28 eV), whose searches probably found different products. The other 2 weren't compared. RPBE has no dispersion term, so can put a state that dispersion binds, as it does a large adsorbed molecule, far too high. The methods' agreement is therefore also counted without it. A value “on a cluster” is a hybrid's on the slab, corrected to the named method on a cluster that is cut from it, and so isn't independent of that hybrid's."], "members": [{"member": "1", "r²SCAN+rVV10": -2.04, "CCSD(T) on a cluster": -1.99, "HSE06-D3(BJ)": -1.77, "rev-vdW-DF2": -1.76, "RPBE": -1.28, "ωB97M-V on a cluster": -2.02}, {"member": "2", "r²SCAN+rVV10": -2.1, "CCSD(T) on a cluster": -2.08, "HSE06-D3(BJ)": -1.84, "rev-vdW-DF2": -1.88, "RPBE": -1.43, "ωB97M-V on a cluster": -2.06}], "agreement": {"margin": 0.03, "all methods but CCSD(T) on a cluster and RPBE and ωB97M-V on a cluster": {"on_each_member's_sign": {"agree": 2, "disagree": 0}, "on_each_pair's_order": {"agree": 1, "disagree": 0}}, "all methods": {"on_each_member's_sign": {"agree": 2, "disagree": 0}, "on_each_pair's_order": {"agree": 1, "disagree": 0}}, "HSE06-D3(BJ) against r²SCAN+rVV10": {"on_each_member's_sign": {"agree": 2, "disagree": 0}, "on_each_pair's_order": {"agree": 1, "disagree": 0}, "mean_difference": 0.265, "mean_absolute_difference_as_percent_of_the_mean_size": 12.8, "mean_absolute_difference_in_changes_between_members_as_percent_of_their_mean_size": 16.7}, "rev-vdW-DF2 against r²SCAN+rVV10": {"on_each_member's_sign": {"agree": 2, "disagree": 0}, "on_each_pair's_order": {"agree": 1, "disagree": 0}, "mean_difference": 0.25, "mean_absolute_difference_as_percent_of_the_mean_size": 12.1, "mean_absolute_difference_in_changes_between_members_as_percent_of_their_mean_size": 100.0}, "CCSD(T) on a cluster against r²SCAN+rVV10": {"on_each_member's_sign": {"agree": 2, "disagree": 0}, "on_each_pair's_order": {"agree": 1, "disagree": 0}, "mean_difference": 0.035, "mean_absolute_difference_as_percent_of_the_mean_size": 1.7, "mean_absolute_difference_in_changes_between_members_as_percent_of_their_mean_size": 50.0}, "RPBE against r²SCAN+rVV10": {"on_each_member's_sign": {"agree": 2, "disagree": 0}, "on_each_pair's_order": {"agree": 1, "disagree": 0}, "mean_difference": 0.715, "mean_absolute_difference_as_percent_of_the_mean_size": 34.5, "mean_absolute_difference_in_changes_between_members_as_percent_of_their_mean_size": 150.0}, "ωB97M-V on a cluster against r²SCAN+rVV10": {"on_each_member's_sign": {"agree": 2, "disagree": 0}, "on_each_pair's_order": {"agree": 1, "disagree": 0}, "mean_difference": 0.03, "mean_absolute_difference_as_percent_of_the_mean_size": 1.4, "mean_absolute_difference_in_changes_between_members_as_percent_of_their_mean_size": 33.3}}}]}